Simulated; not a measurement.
{"formula": "ZnCrF5", "space_group": "P2_1/c", "property": "refractive index and optical absorption", "method": {"name": "r²SCAN+U by independent particles, moved to HSE06's gap, without excitons, local fields, phonons or spin–orbit coupling", "program": "dft", "known_error": "We have no test on magnets, and in our tests on 54 other crystals with direct gaps over 1.2 eV, it missed the refractive index measured below the gap by 3% on average."}, "notes": ["In a magnet one shift for all transitions is crude, and those within an ion's own shell, which colour many such crystals, are missing.", "The onsets share the error of HSE06's gap. In our tests on 44 magnetic insulators of 3d metals, HSE06 missed the measured gap, mostly an edge of absorption, by 0.7 eV on average, and was usually too wide.", "The remaining notes are on the crystal's structure and ground state.", "In our tests on five chlorides and bromides, the gap in r²SCAN with a U was up to 1.5 eV too narrow. We have tested no fluoride, whose gap may be several eV too narrow.", "r²SCAN+U can choose the wrong magnetic order, or give one to a crystal that really has none."], "caution": "The crystal's structure or ground state is in some doubt; see the notes after the results.", "values": {"refractive_index_at_long_wavelengths": 1.54, "electronic_permittivity": 2.38, "refractive_index_at_589_nm": 1.56, "refractive_index_at_589_nm_by_polarisation": {"at 5° from c": 1.54, "nearly perpendicular to the bc plane": 1.56, "along b": 1.57}, "birefringence_at_long_wavelengths": 0.023, "birefringence_at_589_nm": 0.023, "abbe_number": 58, "onset_of_direct_absorption_at_1_per_μm_eV": 5.18, "onset_above_band_gap_eV": 0.26, "onset_of_direct_absorption_at_10_per_μm_eV": 7.49, "direct_absorption_at_589_nm_per_μm": 0, "efficiency_of_an_ideal_solar_cell_0.5_μm_thick_by_direct_absorption_percent": 0.0}, "structure": {"cell": {"a": 5.048, "b": 9.684, "c": 7.326, "beta": 109.04}, "sites": [["Zn", "4e", -0.0113, -0.004, 0.2671], ["Cr", "4e", 0.4083, 0.2427, 0.1216], ["F", "4e", 0.0987, 0.1197, 0.0876], ["F", "4e", 0.1596, 0.1069, 0.5156], ["F", "4e", 0.2707, 0.6439, 0.837], ["F", "4e", 0.3631, 0.5895, 0.278], ["F", "4e", 0.3804, 0.1911, 0.863]], "relaxed_in": "r²SCAN+U (U = 1 eV on Cr)", "starting_structure": "a calculated one from the Alexandria database"}, "ground_state": {"method": "r²SCAN+U", "program": "dft", "energy_above_hull_meV_per_atom": 50, "magnetic_order": "ferromagnetic", "kind_of_order_is_decided_in_this_method": false}, "notes_on_the_results": {"notes": ["Every transition is moved up by 1.75 eV, which makes the least direct gap 4.93 eV, as in HSE06. That is also its band gap, to within 0.02 eV.", "The transition across r²SCAN+U's least direct gap, at Γ, is forbidden or nearly so: its Kane energy 2|p|²/m is under 0.01 eV. The first transition at that point whose mean Kane energy is 1 eV or more lies 2.70 eV higher.", "Some polarisation reaches 1 per μm at 5.11 eV, and at 5.75 eV all of them do, a spread of 0.64 eV. The first polarisation lies at 3° from c and the last along b, 90° apart.", "Up to 12 eV, the mean ε₂, smoothed by 0.1 eV, has peaks of 0.23 at 5.5 eV and 2.6 at 9.1 eV.", "The remaining notes are on the crystal's structure and ground state.", "The magnetic order is undecided, since the lowest states are too close to rank with confidence.", "The gap depends on the order: in r²SCAN+U and on the same k-points, another state, with opposed spins and no net moment, has a gap that is 0.07 eV wider."]}, "run_times": {"this_property": ["HSE06 single point with band energies (28 atoms, 24 k-points, bands at 6 k-points, spin-polarised): 67 s on 16 vCPUs (AMD EPYC).", "r²SCAN+U single point with independent-particle optics (28 atoms, 120 k-points, 30-point k-mesh for the optics, 225 bands, k·p interpolation between the k-points, spin-polarised): 75 s on 16 vCPUs (AMD EPYC).", "r²SCAN+U single point with independent-particle optics (28 atoms, 120 k-points, 1 k-point for the optics, 62 empty bands, spin-polarised): 74 s on 16 vCPUs (AMD EPYC).", "Together these used 58 vCPU-minutes."]}}